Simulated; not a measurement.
{"formula": "C12H21BrO3", "space_group": "P-1", "property": "band gap", "method": {"name": "HSE06, without phonons or spin–orbit coupling, but for the values that name the coupling", "program": "dft", "known_error": "In our tests on crystals of molecules or rare-gas atoms, HSE06's gap was 2 to 4.6 eV narrower than our G₀W₀'s and 3.8 narrower than one measured band gap, though 0.3 above one edge of absorption."}, "notes": ["HSE06's band edges were sought on its k-mesh, at points where the ground state's bands lie at or near their edges, and where its own levels pointed to a narrower gap. So a place that symmetry doesn't fix is usually taken from those bands, and is only rough.", "Coordinates of k are in the reciprocal axes of the conventional cell."], "structure": {"cell": {"a": 6.4, "b": 7.419, "c": 14.401, "alpha": 95.74, "beta": 98.68, "gamma": 110.94}, "sites": [["C", "2i", 0.0446, 0.4046, 0.3345], ["C", "2i", 0.0545, 0.4401, 0.2322], ["C", "2i", 0.1187, 0.178, 0.9335], ["C", "2i", 0.1329, 0.6613, 0.2265], ["C", "2i", 0.1561, 0.6937, 0.1248], ["C", "2i", 0.1798, 0.6741, 0.8315], ["C", "2i", 0.2687, 0.5245, 0.4028], ["C", "2i", 0.3381, 0.7408, 0.3996], ["C", "2i", 0.348, 0.226, 0.9945], ["C", "2i", 0.3523, 0.7954, 0.3], ["C", "2i", 0.3851, 1.0112, 0.3022], ["C", "2i", 0.4289, 0.2252, 0.7236], ["H", "2i", 0.0017, 0.2483, 0.3356], ["H", "2i", -0.0041, 0.7067, 0.2438], ["H", "2i", 0.0942, 0.5601, 0.6429], ["H", "2i", 0.1439, 0.2325, 0.1783], ["H", "2i", 0.1732, 0.6684, 0.9064], ["H", "2i", 0.2069, 0.5835, 0.09], ["H", "2i", 0.2361, 0.8273, 0.8219], ["H", "2i", 0.2312, 0.036, 0.3114], ["H", "2i", 0.2586, 0.4971, 0.4754], ["H", "2i", 0.2759, 0.8398, 0.1226], ["H", "2i", 0.3057, 0.6163, 0.8129], ["H", "2i", 0.2802, 0.1244, 0.6713], ["H", "2i", 0.3548, 0.2974, 0.0654], ["H", "2i", 0.3821, 0.0933, 0.9985], ["H", "2i", 0.4041, 0.4806, 0.3825], ["H", "2i", 0.4302, 0.0613, 0.2367], ["H", "2i", 0.4064, 0.1851, 0.7935], ["H", "2i", 0.4782, 0.329, 0.9641], ["H", "2i", 0.433, 0.3732, 0.7248], ["H", "2i", 0.4981, 0.8283, 0.449], ["H", "2i", 0.5244, 0.1021, 0.3611], ["O", "2i", 0.003, 0.9813, 0.1128], ["O", "2i", 0.0609, 0.334, 0.9349], ["O", "2i", 0.2196, 0.3724, 0.1999], ["Br", "2i", 0.115, 0.8295, 0.4576]], "relaxed_in": "r²SCAN+rVV10", "starting_structure": "a measured one from the Crystallography Open Database"}, "values": {"band_gap_eV": 5.92, "gap_type": "indirect", "valence_top_at": "near k = (0.25, 0.06, −0.46)", "conduction_bottom_at": "zone-boundary point k = (0.5, 0, −0.5)", "least_direct_gap_eV": 5.98, "least_direct_gap_at": "zone-boundary point k = (0.5, 0, −0.5)", "band_gap_with_spin_orbit_eV": 5.91}, "ground_state": {"method": "r²SCAN+rVV10", "program": "dft", "energy_above_hull_meV_per_atom": 113, "band_gap_eV": 4.8, "magnetic_order": "none"}, "notes_on_the_results": {"notes": ["At their nearest, the two edges' k-points lie 0.25 Å⁻¹ apart.", "The gap with spin–orbit coupling is HSE06's, less the 0.01 eV that the coupling takes from the gap in r²SCAN on this structure.", "The remaining notes are on the crystal's structure and ground state.", "Its volume ends 6% smaller than in the measured structure from which it began. The calculation leaves out thermal and zero-point expansion."]}, "run_times": {"this_property": ["HSE06 single point with band energies (74 atoms, 12 k-points, bands at 7 k-points): 37 s on 32 vCPUs (Intel Xeon).", "r²SCAN single point, 2 runs (74 atoms): 10 s (18 k-points) and 30 s (72 k-points) on 16 vCPUs (Intel Xeon).", "r²SCAN single point with band energies, 3 runs (74 atoms, 18 k-points): from 21 s (bands at 38 k-points) to 50 s (bands at 80 k-points) on 16 vCPUs (Intel Xeon), summing to 93 s.", "r²SCAN+SOC single point with band energies (74 atoms, 18 k-points, with a search for the band edges over many further k-points): 44 s on 16 vCPUs (Intel Xeon).", "Together these used 67 vCPU-minutes.", "Of these, the runs added for a study of the band edges with spin–orbit coupling (methods run: r²SCAN, r²SCAN+SOC) used 47 vCPU-minutes.", "A calculation may also rest on runs that weren't added for it."]}}